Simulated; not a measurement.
{"formula": "Cu2MgSiS4", "space_group": "Pmn2_1", "property": "point defect", "of": {"defect": "Si on Mg's site"}, "method": {"name": "HSE06 supercell at one k-point, with the atoms held where r²SCAN left them after a search in PBEsol, and corrected for its size", "program": "VASP 6.6.1, with our DFT code for the band gap and the permittivities, and pydefect 0.10.1 for the correction", "known_error": "This sort of defect wasn't checked systematically, but donors' levels deeper than 0.1 eV were 0.3 eV from measured ones on average, and anion vacancies' 0.5 eV."}, "notes": ["Charges from +2 to −2 were calculated, in a supercell of 64 atoms whose images lie 11.7 Å apart. There, at one mean-value k-point, away from Γ, VASP relaxed 18 defect structures with PBEsol, and then, with r²SCAN, the best at each charge that the defect held. A relaxation stops, often at its first step in the second functional, once it is predicted to gain under 4 meV more in the first or 8 meV in the second, and that gain is counted. One that runs out of steps may have up to 50 meV left. The size correction (after Kumagai and Oba) uses a static permittivity of 7.8 to 8.3 by axis.", "Only the nearest neighbours are listed, so longer bonds may be left out.", "The remaining notes are on the crystal's structure and ground state.", "r²SCAN puts Cu's and Ag's filled d levels too high, so such a compound's gap is typically 0.6 to 1.1 eV too narrow, and can close."], "caution": "Some of these results are doubtful; see the notes after them.", "values": {"host_band_gap_eV": 3.06, "stable_charges": [2, 1, 0, -2], "further_charges_may_be_stable": true, "transition_levels": [{"charges": "+2/+1", "above_valence_band_eV": 0.88, "below_conduction_band_eV": 2.19}, {"charges": "+1/0", "above_valence_band_eV": 0.92, "below_conduction_band_eV": 2.15}, {"charges": "0/-2", "above_valence_band_eV": 2.54, "below_conduction_band_eV": 0.52}]}, "structure": {"cell": {"a": 7.543, "b": 6.406, "c": 6.17}, "sites": [["Cu", "4b", 0.2479, 0.1766, 0], ["Mg", "2a", 0, 0.3439, 0.4897], ["Si", "2a", 0, 0.678, 0.9919], ["S", "2a", 0, 0.3587, 0.889], ["S", "2a", 0, 0.6953, 0.3389], ["S", "4b", 0.2284, 0.8379, 0.8691]], "relaxed_in": "r²SCAN", "starting_structure": "a measured one from the Crystallography Open Database"}, "ground_state": {"method": "r²SCAN", "program": "our DFT code", "energy_above_hull_meV_per_atom": 2, "magnetic_order": "none"}, "notes_on_the_results": {"notes": ["VASP then ran HSE06 on five of the defect's structures and on the perfect cell, with the atoms held. Those are the states that were stable in r²SCAN or might become so, and the hybrid hasn't tested any other charge. The valence-band top is the perfect cell's highest level, moved by r²SCAN's step from its k-point to the true top, and the gap of 3.1 eV is HSE06's by our DFT code.", "As the Fermi level rises through the gap, the defect's charge goes from +2 to +1, then 0, then −2. (+2/+1) lies 0.88 eV above the valence-band top and 2.19 eV below the conduction-band bottom. (+1/0) lies 0.92 eV above the valence-band top and 2.15 eV below the conduction-band bottom. (0/−2) lies 2.54 eV above the valence-band top and 0.52 eV below the conduction-band bottom. It takes more than one electron at once, but there the charge −1 lies 0.01 eV higher, so near that a negative U isn't shown.", "Counting from the valence-band top, the study from r²SCAN's energies, in the same gap, has (+2/+1) at 0.94 eV; (+1/0) at 1.07 eV; (0/−2) at 2.55 eV.", "At a charge of +2, it has 4 S at 2.19 to 2.24 Å, where Mg had 4 S at 2.44 to 2.47 Å. At a charge of +1, with one unpaired electron and 68% of the atoms' spin on one Si and two S, it has 4 S at 2.28 to 2.38 Å, where Mg had 4 S at 2.44 to 2.47 Å. At a charge of 0, it has 4 S at 2.42 to 2.52 Å, where Mg had 4 S at 2.44 to 2.47 Å, and lies 0.3 Å off the site. At a charge of −2, it has 2 Cu at 2.48 Å and 3 S at 2.54 Å, where Mg had 4 S at 2.44 to 2.47 Å (of which 1 S is now 3.56 Å away), and lies 1.0 Å off the site, and 2 Cu atoms have moved 0.7 Å towards the defect's site.", "The charge +1 is stable by only 0.02 eV, which is within this method's error, so it may not be stable at all. HSE06 often makes so wide a gap too narrow, by a few tenths of an eV or, in the widest, by over 2 eV, so levels may lie further from one edge or both than is given, and one just inside the true gap may be missed."]}, "run_times": {"this_property": ["Our DFT code, r²SCAN single point (16 atoms, 36 k-points): 9 s on 4 vCPUs (AMD EPYC).", "Our DFT code, HSE06 single point with band energies (16 atoms, 36 k-points, bands at 3 k-points): 84 s on 16 vCPUs (AMD EPYC).", "Our DFT code, r²SCAN single point with band energies (16 atoms, 64 k-points, bands at 4 k-points): 11 s on 4 vCPUs (AMD EPYC).", "Our DFT code, r²SCAN DFPT Γ-point phonons, permittivity and Born charges with their ground state (16 atoms, 54 k-points, further k-points of its own for the field's response): 63 s on 16 vCPUs (AMD EPYC).", "pydefect, finite-size charge corrections, 21 runs: 2 to 3 s each on 4 vCPUs, summing to 48 s.", "Its runs, timed or not, include those on the perfect crystal, and the semilocal search for the defect's structures."]}}